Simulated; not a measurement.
{"stack_from_the_bottom_up": "Ru(0001) | Mo-terminated Mo5Si3(110)", "subject": "The electrical resistance and the adhesion of a clean, sharp join of two conductors, as at the floor of a via in a chip's wiring.", "series": ["Sharp joins with Ru(0001) (what changes is the other conductor, and with it the match of the lattices)", "Sharp joins with Mo-terminated Mo5Si3(110) (what changes is the other conductor, and with it the match of the lattices)"], "method": {"structure": "Plane-wave PAW r²SCAN in our DFT code, at 0 K, with a smooth cutoff centred on 450 eV and no spin–orbit coupling. The slab has 149 atoms and 101 Å², with vacuum beyond it and a dipole correction. Its crystals share one plane lattice, at which each bulk was relaxed along the normal. Each lead's outer planes keep that bulk's spacing, and the upper ones move as one block. The rest was relaxed with 8 k-points in the plane and 0.2 eV of Gaussian smearing, with spin. The candidate forms were ranked without spin, and only the lowest few were tried with it.", "search": "The learned potentials PET-MAD-XS and PET-MAD proposed forms, in 1,440 relaxations and short anneals. Those varied each crystal's translation and twin, and the number of each lead's atoms at its face (by whole formula units), which come from or go to its bulk. The first, independent searches ended 0.03 and 0.37 J/m² over PET-MAD's lowest, and others went on from their forms, so a lower one may well exist. r²SCAN relaxed 6 forms, and the lowest that kept both leads' crystals whole is given. The faces, their terminations and orientation, and the repeat were chosen, and not searched. Each material's atoms were kept near their own face, so deeper mixing and reaction weren't tried.", "resistance": "Landauer transmission at zero bias between two semi-infinite perfect crystals, from plane-wave PAW DFT in our DFT code, in r²SCAN, PBEsol and LAK (the meta-GGA of Lebeda, Aschebrock and Kümmel), all on one structure. The junction's potential comes from a slab of 373 atoms, with about 15 Å or more of each crystal, k-points that span 38 Å or more, a Gaussian smearing of 0.1 eV and no search for lower electronic states. Each crystal's potential comes from a bulk run of its own. The plane waves fade out smoothly around 450 eV in r²SCAN, 360 eV in PBEsol and 570 eV in LAK. The conductance per area, G, is averaged over the electrons' energies at 300 K, with the atoms at rest, and is summed over 58 inequivalent k-points in r²SCAN, on a fixed mesh of 14×8. With G₁ and G₂ the perfect crystals' ballistic conductances, the specific resistance is 1/G − (1/G₁ + 1/G₂)/2, a formula that takes the arriving electrons' directions to be randomised. 1 fΩ m² is 10⁻¹⁵ Ω m².", "adhesion": "The work of adhesion parts two materials. A bare lead is left with a perfect, pure face, for which any atoms come from or go to its bulk. Each half keeps the stack's plane lattice, and was shaken and relaxed by r²SCAN, with no search for reconstructions. The energies are single points with 18 k-points and 0.15 eV of smearing, extrapolated to none, each with a search for lower electronic states, which tries other magnetic orders in r²SCAN only. PBEsol and RPBE use r²SCAN's structures, scaled evenly to their own mean volume of the two leads."}, "checks_and_errors": {"resistance": "This method missed its lab check. On sharp joins of 27 pairs of elemental metals, the main method differed from the resistances measured in cold, mostly sputtered multilayers by a factor of 1.8 on average, with 16 too high, and several off by over threefold. A magnet counted by a quarter of the sum of its two spins' resistances. Without the 4 pairs that mix most in those samples the mean factor was 1.6. Where two pairs' measurements differ by over 75%, it ordered them rightly 83% of the time. Through a layer of h-BN it was many orders of magnitude under the one measurement, whose transferred sheet may not have been in clean contact. We found no usable measurement for a conducting liner, a residue or a compound's join. As a second code, SIESTA with TBtrans repeated 88 of our smaller junctions in PBEsol, on the same structures and by the same formula. Of those, 53 had a liner or residue, and 81 were drawn at random. It gave no result on 2 more. It hadn't finished 2 more. Our DFT code's whole resistance differed from SIESTA's by a median 1.9%, and by at most 17%.", "adhesion": "Works of adhesion missed our lab check, on 12 similar pairs, nearly all with Cu. Clean cells at 0 K differed from the measurements, most of which were made hot, by 99% of their size on average (10 too high).", "our_tests_of_these_stacks": "In 12 stacks, longer leads with refined k-points moved the resistance by under 4%, but by 9% through graphene. In eight, denser k-points moved the work by under 1%. Relaxing 4 Å more of each lead moved the work by up to 3%, and the resistance by up to 4% in six joins and by 5, 9 and 21% through three crystalline films. In 12 joins drawn at random, a search of twice the effort from another seed found a form over 0.01 J/m² lower once, by 0.02 J/m². Another orientation can change both values far more. ", "limits": "A real join is often rough, mixed or contaminated. A small repeat has no widely spaced misfit dislocations, and fixes the crystals' orientation and strain."}, "layers_in_r²SCAN": {"lower Ru": {"crystal": "hcp", "surface_cells": 16, "principal_strains_in_the_plane_percent": [0.7, -1.3], "strain_along_the_normal_percent": 0.2}, "upper Mo5Si3": {"crystal": "W5Si3 type", "surface_cells": 3, "principal_strains_in_the_plane_percent": [1.3, -0.7], "strain_along_the_normal_percent": -0.2, "least_angle_between_its_closest_rows_and_those_of_the_crystal_below_deg": 9}, "atoms_added_to_the_lower_and_the_upper_lead's_perfect_face": [-7, -8]}, "resistance": {"by_method": {"r²SCAN": {"specific_resistance_fOhm_m2": 2.06, "conductance_per_fOhm_m2": 0.2906, "perfect_crystal's_ballistic_conductance_per_fOhm_m2": {"lower Ru": 1.69, "upper Mo5Si3": 0.462}, "percent_of_channels_reflected": {"lower Ru": 82.8, "upper Mo5Si3": 37.1}, "percent_that_must_reflect_for_want_of_a_channel_at_the_same_wavevector_of_this_cell": {"lower Ru": 73.0, "upper Mo5Si3": 0.0}, "change_in_the_resistance_on_every_other_k_point_percent": 1.1}, "PBEsol": {"specific_resistance_fOhm_m2": 2.08, "conductance_per_fOhm_m2": 0.2893, "perfect_crystal's_ballistic_conductance_per_fOhm_m2": {"lower Ru": 1.68, "upper Mo5Si3": 0.464}, "percent_of_channels_reflected": {"lower Ru": 82.8, "upper Mo5Si3": 37.6}, "percent_that_must_reflect_for_want_of_a_channel_at_the_same_wavevector_of_this_cell": {"lower Ru": 72.0, "upper Mo5Si3": 0.0}, "change_in_the_resistance_on_every_other_k_point_percent": 1.1}, "LAK": {"specific_resistance_fOhm_m2": 2.07, "conductance_per_fOhm_m2": 0.2889, "perfect_crystal's_ballistic_conductance_per_fOhm_m2": {"lower Ru": 1.7, "upper Mo5Si3": 0.457}, "percent_of_channels_reflected": {"lower Ru": 83.0, "upper Mo5Si3": 36.7}, "percent_that_must_reflect_for_want_of_a_channel_at_the_same_wavevector_of_this_cell": {"lower Ru": 73.0, "upper Mo5Si3": 0.0}, "change_in_the_resistance_on_every_other_k_point_percent": 1.2}}, "range_across_methods_as_percent_of_their_mean": 0.9, "what_it_adds_to_a_via_of_10_by_10_nm_in_r²SCAN_ohm": 20.6, "specific_resistance_if_the_join_scattered_every_electron_at_random_from_r²SCAN's_leads_fOhm_m2": 1.38}, "adhesion": {"lower Ru | upper Mo5Si3": {"work_of_adhesion_J_m2": {"r²SCAN": 4.82, "PBEsol": 5.16, "RPBE": 4.13}, "work_functions_of_the_parted_faces_in_r²SCAN_eV": {"lower half": 4.97, "upper half": 4.38}}}, "other_low_forms": [{"r²SCAN_energy_over_the_given_form_J_m2": 0.012, "r²SCAN_specific_resistance_fOhm_m2": 2.08, "doubts": ["Some of these results are doubtful; see the notes after them."], "notes_on_the_results": {"doubts": ["In r²SCAN: a crystal's potential in the slab strays from its bulk's by over 0.15 eV somewhere, so the slab may be too short."]}}], "with_copper_for_comparison": {"Cu(111) | Ru(0001)": {"specific_resistance_fOhm_m2": {"r²SCAN": 1.05, "PBEsol": 1.06, "LAK": 1.04}, "work_of_adhesion_J_m2": {"r²SCAN": 3.33, "PBEsol": 3.56, "RPBE": 2.57}}, "Cu(111) | Mo-terminated Mo5Si3(110)": {"specific_resistance_fOhm_m2": {"r²SCAN": 2.23, "PBEsol": 2.28, "LAK": 2.19}, "work_of_adhesion_J_m2": {"r²SCAN": 3.41, "PBEsol": 3.65, "RPBE": 2.72}}}, "bonds_and_charges_in_r²SCAN": {"lower Ru | upper Mo5Si3": {"spacing_of_the_two_first_layers_A": 0.24, "their_ranges_of_heights_A": [0.28, 0.21], "pairs_of_the_two_materials": {"Ru-Si": {"shortest_A": 2.31, "within_3.07_A": {"per_nm2": 15.9, "mean_A": 2.46}}, "Ru-Mo": {"shortest_A": 2.58, "within_3.48_A": {"per_nm2": 53.6, "mean_A": 2.77}}}, "atoms_at_the_interface": {"lower Ru": {"Ru": {"atoms": 9, "mean_bader_charge_e": -0.46, "mean_hirshfeld_moment_muB": 0.0}}, "upper Mo5Si3": {"Mo": {"atoms": 7, "mean_bader_charge_e": 0.57, "mean_hirshfeld_moment_muB": 0.0}}}}, "the leads' deeper relaxed planes": {"lower Ru": {"Ru": {"atoms": 32, "mean_bader_charge_e": -0.04, "mean_hirshfeld_moment_muB": 0.0}}, "upper Mo5Si3": {"Si": {"atoms": 15, "mean_bader_charge_e": -0.3, "mean_hirshfeld_moment_muB": 0.0}, "Mo": {"atoms": 18, "mean_bader_charge_e": 0.28, "mean_hirshfeld_moment_muB": 0.01}}}, "net_bader_charge_e_per_nm2": {"lower Ru": -5.4, "upper Mo5Si3": 5.4}}, "notes": ["The first layers of the lower Ru and the upper Mo5Si3 interlock, with mean heights under 0.5 Å apart, so that interface has one mixed layer.", "In r²SCAN and PBEsol: a crystal's potential in the slab strays from its bulk's by over 0.15 eV somewhere, so the slab may be too short.", "r²SCAN found moments of up to 1.7 μB in the stack and 1.7 μB in the upper half, counting the slab's far faces.", "RPBE found moments of up to 0.9 μB in the stack and 0.9 μB in the upper half, counting the slab's far faces."], "structure": {"about": "The relaxed slab. Its first 32 atoms and its next 36 are perfect crystal, which the lower and the upper lead continue.", "cell_A": [[7.199, 0.0, 0.0], [-2.1639, 13.9904, 0.0], [0.0, 0.0, 35.0]], "atoms_A": [["Ru", -0.004, 0.001, 8.634], ["Ru", 0.491, 2.624, 8.634], ["Ru", 0.985, 5.247, 8.634], ["Ru", 1.479, 7.87, 8.634], ["Ru", 1.973, 10.493, 8.634], ["Ru", 2.467, 13.117, 8.634], ["Ru", 5.125, 1.749, 8.634], ["Ru", 5.619, 4.373, 8.634], ["Ru", -1.086, 6.996, 8.634], ["Ru", -0.591, 9.619, 8.634], ["Ru", -0.097, 12.242, 8.634], ["Ru", 2.561, 0.875, 8.634], ["Ru", 3.055, 3.498, 8.634], ["Ru", 3.549, 6.121, 8.634], ["Ru", 4.043, 8.745, 8.634], ["Ru", 4.537, 11.368, 8.634], ["Ru", -1.635, 12.532, 6.5], ["Ru", 1.023, 1.165, 6.5], ["Ru", 1.517, 3.788, 6.5], ["Ru", 2.011, 6.412, 6.5], ["Ru", 2.506, 9.035, 6.5], ["Ru", 3.0, 11.658, 6.5], ["Ru", 5.658, 0.291, 6.5], ["Ru", 6.152, 2.914, 6.5], ["Ru", -0.553, 5.537, 6.5], ["Ru", -0.059, 8.16, 6.5], ["Ru", 0.435, 10.784, 6.5], ["Ru", 0.929, 13.407, 6.5], ["Ru", 3.587, 2.04, 6.5], ["Ru", 4.082, 4.663, 6.5], ["Ru", 4.576, 7.286, 6.5], ["Ru", 5.07, 9.909, 6.5], ["Mo", 1.263, 0.5, 21.486], ["Mo", 4.62, 9.827, 21.486], ["Mo", 2.942, 5.164, 21.486], ["Mo", 0.132, 11.472, 21.486], ["Mo", 5.653, 6.809, 21.486], ["Mo", 3.975, 2.145, 21.486], ["Si", 2.376, 10.65, 22.398], ["Si", 0.698, 5.986, 22.398], ["Si", 6.218, 1.323, 22.398], ["Mo", 1.947, 13.448, 22.526], ["Mo", 0.268, 8.784, 22.526], ["Mo", 5.789, 4.121, 22.526], ["Mo", 4.484, 12.515, 22.526], ["Mo", 2.806, 7.851, 22.526], ["Mo", 1.127, 3.188, 22.526], ["Si", -0.384, 12.981, 23.529], ["Si", 5.136, 8.318, 23.529], ["Si", 3.458, 3.654, 23.529], ["Si", -1.223, 10.65, 23.528], ["Si", 4.297, 5.986, 23.528], ["Si", 2.619, 1.323, 23.528], ["Mo", 3.645, 10.183, 24.532], ["Mo", 1.967, 5.52, 24.532], ["Mo", 0.288, 0.856, 24.532], ["Mo", 1.107, 11.116, 24.532], ["Mo", -0.571, 6.453, 24.532], ["Mo", 4.95, 1.789, 24.532], ["Si", 3.215, 12.981, 24.659], ["Si", 1.537, 8.318, 24.659], ["Si", -0.141, 3.654, 24.659], ["Mo", -0.707, 9.14, 25.572], ["Mo", 4.814, 4.477, 25.572], ["Mo", 0.972, 13.804, 25.572], ["Mo", -1.74, 12.159, 25.572], ["Mo", 3.781, 7.495, 25.572], ["Mo", 2.102, 2.832, 25.572], ["Ru", 7.177, 0.018, 12.963], ["Ru", 0.487, 2.622, 12.977], ["Ru", 0.963, 5.258, 12.962], ["Ru", 1.478, 7.858, 12.997], ["Ru", 1.968, 10.5, 12.941], ["Ru", 2.49, 13.105, 12.926], ["Ru", 5.173, 1.744, 12.866], ["Ru", 5.671, 4.36, 12.892], ["Ru", -1.086, 6.978, 12.903], ["Ru", -0.556, 9.611, 12.91], ["Ru", -0.083, 12.245, 12.911], ["Ru", 2.543, 0.869, 12.894], ["Ru", 3.052, 3.513, 12.84], ["Ru", 3.521, 6.114, 12.864], ["Ru", 3.982, 8.741, 12.823], ["Ru", 4.505, 11.384, 12.868], ["Ru", -1.636, 12.537, 10.76], ["Ru", 1.014, 1.167, 10.762], ["Ru", 1.509, 3.789, 10.749], ["Ru", 1.998, 6.416, 10.779], ["Ru", 2.477, 9.033, 10.774], ["Ru", 2.995, 11.66, 10.772], ["Ru", 5.672, 0.279, 10.779], ["Ru", 6.18, 2.913, 10.774], ["Ru", -0.541, 5.543, 10.772], ["Ru", -0.049, 8.155, 10.749], ["Ru", 0.432, 10.786, 10.77], ["Ru", 0.933, 13.407, 10.758], ["Ru", 3.592, 2.032, 10.753], ["Ru", 4.089, 4.663, 10.752], ["Ru", 4.569, 7.285, 10.748], ["Ru", 5.068, 9.914, 10.758], ["Mo", 5.675, 0.29, 15.206], ["Mo", 0.423, 10.784, 15.083], ["Mo", 2.455, 9.047, 15.295], ["Mo", 6.226, 2.884, 15.229], ["Mo", -0.536, 5.56, 15.205], ["Mo", 3.068, 11.688, 15.231], ["Mo", 2.001, 6.397, 15.243], ["Si", 2.733, 1.225, 16.824], ["Si", -1.394, 10.749, 16.864], ["Si", 4.31, 5.981, 16.867], ["Si", -0.377, 12.977, 16.883], ["Si", 5.244, 8.379, 16.833], ["Si", 3.378, 3.569, 16.818], ["Mo", 4.431, 12.631, 17.757], ["Mo", 2.843, 7.847, 17.762], ["Mo", 1.006, 3.198, 17.639], ["Mo", 1.996, 13.36, 17.75], ["Mo", 0.397, 8.792, 17.664], ["Mo", 5.767, 4.114, 17.748], ["Si", 6.198, 1.369, 17.599], ["Si", 2.389, 10.615, 17.598], ["Si", 0.702, 5.992, 17.659], ["Mo", 0.171, 11.414, 18.779], ["Mo", 5.694, 6.832, 18.824], ["Mo", 3.969, 2.125, 18.825], ["Mo", 1.225, 0.553, 18.787], ["Mo", 4.609, 9.839, 18.84], ["Mo", 2.9, 5.125, 18.804], ["Si", 1.075, 13.728, 20.134], ["Si", -0.555, 9.092, 20.121], ["Si", 4.925, 4.433, 20.144], ["Si", -1.844, 12.231, 20.135], ["Si", 3.663, 7.523, 20.152], ["Si", 1.952, 2.884, 20.113], ["Mo", 5.784, 0.177, 20.093], ["Mo", 1.987, 9.491, 20.087], ["Mo", 0.268, 4.827, 20.089], ["Mo", 2.811, 11.798, 20.085], ["Mo", 1.127, 7.142, 20.086], ["Mo", 6.611, 2.479, 20.08], ["Ru", 1.583, 3.79, 15.027], ["Ru", -1.694, 12.515, 14.998], ["Ru", 3.624, 2.074, 14.853], ["Ru", 4.474, 7.32, 14.922], ["Ru", 0.986, 13.445, 15.001], ["Ru", 4.158, 4.639, 14.926], ["Ru", -0.107, 8.172, 15.028], ["Ru", 5.05, 9.877, 14.854], ["Ru", 1.019, 1.182, 15.131]]}, "run_times": ["r²SCAN relaxation of a bulk crystal, in our DFT code (2 atoms): 7 s on 8 vCPUs (AMD EPYC).", "r²SCAN relaxation of a bulk crystal, in our DFT code (16 atoms): 47 s on 16 vCPUs (AMD EPYC).", "r²SCAN relaxation of the bulk crystals on their common plane lattice, in our DFT code (16 atoms): 163 s on 16 vCPUs (Intel Xeon).", "search for the stack's forms with the learned potentials PET-MAD-XS and PET-MAD, 6 runs (149 to 164 atoms): 739 to 1,424 s each on 16 vCPUs (AMD EPYC, Intel Xeon).", "r²SCAN relaxation of the stack, in our DFT code, 6 runs (147 to 149 atoms): 399 to 729 s each on 32 vCPUs (AMD EPYC, Intel Xeon).", "r²SCAN single point of a strained bulk crystal, in our DFT code, 2 runs (2 to 16 atoms): 76 to 363 s each on 16 vCPUs (Intel Xeon).", "r²SCAN single point, in our DFT code, 2 runs (149 atoms): 4,486 to 5,485 s each on 32 vCPUs (Intel Xeon).", "r²SCAN relaxation of the stack, in our DFT code, 2 runs (149 atoms): 31 to 39 s each on one H100.", "r²SCAN single point, in our DFT code, 3 runs (84 to 149 atoms): 87 to 212 s each on one H100.", "r²SCAN relaxation of one of the parted halves, in our DFT code, 2 runs (80 to 84 atoms): 155 to 403 s each on 16 vCPUs (Intel Xeon).", "r²SCAN single point, in our DFT code, 2 runs (80 to 84 atoms): 2,744 to 5,068 s each on 16 vCPUs (Intel Xeon, Intel Xeon 6975P-C).", "PBEsol relaxation of a bulk crystal, in our DFT code (2 atoms): 10 s on 8 vCPUs (AMD EPYC).", "PBEsol relaxation of a bulk crystal, in our DFT code (16 atoms): 26 s on 16 vCPUs (AMD EPYC).", "PBEsol single point, in our DFT code (80 atoms): 523 s on 16 vCPUs (AMD EPYC).", "RPBE relaxation of a bulk crystal, in our DFT code (2 atoms): 7 s on 8 vCPUs (AMD EPYC).", "RPBE relaxation of a bulk crystal, in our DFT code (16 atoms): 99 s on 16 vCPUs (Intel Xeon).", "RPBE single point, in our DFT code (80 atoms): 712 s on 16 vCPUs (Intel Xeon 6975P-C).", "r²SCAN relaxation of one of the parted halves, in our DFT code (84 atoms): 708 s on 32 vCPUs (Intel Xeon).", "PBEsol single point, in our DFT code, 2 runs (84 to 149 atoms): 26 to 33 s each on one H100.", "RPBE single point, in our DFT code, 2 runs (84 to 149 atoms): 26 to 34 s each on one H100.", "PBEsol single point of a strained bulk crystal, in our DFT code, 2 runs (2 to 16 atoms): 32 to 160 s each on 16 vCPUs (AMD EPYC, Intel Xeon).", "RPBE single point of a strained bulk crystal, in our DFT code, 2 runs (2 to 16 atoms): 80 to 529 s each on 16 vCPUs (Intel Xeon).", "r²SCAN transmission in our DFT code, 2 runs (373 atoms): 294 to 299 s each on one H100.", "PBEsol transmission in our DFT code (373 atoms): 307 s on one H100.", "LAK transmission in our DFT code (373 atoms): 433 s on one H100."]}